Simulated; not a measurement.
{"formula": "CuScW2O8", "space_group": "P-1", "property": "electronic permittivity and Born charges", "method": {"name": "HSE06 perturbation theory, with the ions held, on the structure from r²SCAN", "program": "dft", "known_error": "In our tests of HSE06 on 19 crystals without moments, the electronic permittivity was typically 2% from the measured one, and at worst 35% too low."}, "notes": ["The indices and the reflectance, at normal incidence, hold well below the gap and above the vibrations, and the polarisability is by Clausius and Mossotti's relation. A single permittivity is a mean over directions, and the single index and the reflectance follow from the mean electronic permittivity. The principal indices are listed lowest first, and the birefringence is their spread.", "Tensors have x along a and y in the plane of a and b, and a Born tensor is that of the atom at its site's listed position, with a row for each direction of the field. An element's sites are numbered in the structure's order.", "The structure's stability wasn't tested in HSE06.", "The values leave out spin–orbit coupling.", "The remaining notes are on the crystal's structure and ground state.", "r²SCAN binds monovalent Cu in oxides too weakly against divalent Cu and the metal, by about 0.1 eV for each Cu atom in our test against measurement. So it makes Cu₂O unstable against CuO and Cu, though the real one is stable.", "r²SCAN puts Cu's and Ag's filled d levels too high, so such a compound's gap is typically 0.8 to 1.5 eV too narrow, and can close."], "caution": "Some of these results are doubtful; see the notes after them.", "values": {"electronic_permittivity": 4.85, "refractive_index": 2.2, "principal_refractive_indices": [2.056, 2.236, 2.307], "birefringence": 0.251, "reflectance_below_the_gap": 0.141, "electronic_polarisability_Å3_per_formula_unit": 19.2, "electronic_permittivity_tensor": [[5.22, 0.01, -0.15], [0.01, 4.23, 0], [-0.15, 0, 5.1]], "born_charges_e": [{"site": "Cu", "mean": 0.87, "tensor": [[0.89, 0, 0.55], [-0.02, 0.83, 0.13], [0.37, -0.11, 0.9]]}, {"site": "Sc", "mean": 4.88, "tensor": [[4.07, 1.12, 0.4], [-0.77, 4.58, -0.09], [0.75, 0.27, 5.98]]}, {"site": "W", "mean": 6.09, "tensor": [[6.97, -0.03, 0.29], [0.25, 5.63, 0.11], [-0.12, -0.23, 5.67]]}, {"site": "O1", "mean": -2.62, "tensor": [[-3.28, 0.82, 0.9], [0.51, -2.28, 0.48], [0.98, 0.52, -2.3]]}, {"site": "O2", "mean": -2.19, "tensor": [[-1.41, -0.7, -0.75], [-0.28, -2.85, -1.68], [-0.37, -1.41, -2.3]]}, {"site": "O3", "mean": -2.25, "tensor": [[-2.08, 0.34, -1.3], [0.75, -1.61, 1.21], [-1.59, 0.99, -3.07]]}, {"site": "O4", "mean": -1.9, "tensor": [[-2.68, -0.99, 0.4], [-0.84, -1.58, -0.13], [0.53, 0.05, -1.44]]}]}, "structure": {"cell": {"a": 4.983, "b": 5.815, "c": 5.874, "alpha": 69.3, "beta": 65.46, "gamma": 89.54}, "sites": [["Cu", "1a", 0, 0, 0], ["Sc", "1e", 0.5, 0.5, 0], ["W", "2i", 0.2581, 0.8197, 0.4863], ["O", "2i", 0.1678, 0.1767, 0.2967], ["O", "2i", 0.2521, 0.6954, 0.251], ["O", "2i", 0.2784, 0.5617, 0.7531], ["O", "2i", 0.343, 0.0324, 0.7026]], "relaxed_in": "r²SCAN", "starting_structure": "a calculated one from the Alexandria database"}, "ground_state": {"method": "r²SCAN", "program": "dft", "energy_above_hull_meV_per_atom": 28, "magnetic_order": "none"}, "notes_on_the_results": {"notes": ["Where the gap without exact exchange is narrow or closed, as it is here, HSE06's electronic permittivity can be far off.", "The remaining notes are on the crystal's structure and ground state.", "Another structure of this formula, one from the Materials Project in space group C2/c, lies 26 meV per atom below the crystal."]}, "run_times": {"this_property": ["HSE06 single point (12 atoms, 64 k-points): 27 s on 16 vCPUs (Intel Xeon).", "HSE06 DFPT permittivity and Born charges with their ground state (12 atoms, 64 k-points, further k-points of its own for the field's response): 2.6 min on 16 vCPUs (Intel Xeon).", "Together these used 49 vCPU-minutes."]}}